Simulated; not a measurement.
{"formula": "MnPd12Cu6", "space_group": "R-3", "property": "electric field gradients and quadrupole couplings", "method": {"name": "r²SCAN", "program": "our DFT code", "known_error": "In our tests on 74 crystals, none a known magnet or with a U, 83 quadrupole couplings lay typically 10% from the measured ones, but small ones can be far off, and in four salts with nearly degenerate d orbitals Fe's Mössbauer splittings were mostly 1.6 to 3 times too large."}, "notes": ["The gradients are for atoms at rest. Vzz is the tensor's principal value of largest size. A coupling is the size of eQVzz/h, for the isotope's tabulated quadrupole moment Q (Stone, IAEA, INDC(NDS)-0833, 2021). A site's number counts its element's sites in the structure's order.", "The gradients are those of the magnetic state, whose order, uneven filling of the orbitals or slight distortion can give a site a gradient or an asymmetry that the structure's symmetry forbids. Where it makes a site's atoms differ, the largest is given. An NQR line leaves out the hyperfine field of that order, which would split it.", "The remaining notes are on the crystal's structure and ground state.", "r²SCAN can give a metal moments that are too large, or that the real one lacks, and can choose the wrong order."], "caution": "Some of these results are doubtful; see the notes after them.", "values": {"sites": {"Mn": {"Vzz_1e21_V_per_m2": -0.26, "asymmetry": 0.0, "isotope": "55Mn", "quadrupole_coupling_size_MHz": 2.06, "highest_NQR_line_MHz": 0.619}, "Pd1": {"Vzz_1e21_V_per_m2": -1.39, "asymmetry": 0.9, "isotope": "105Pd", "quadrupole_coupling_size_MHz": 22.1, "highest_NQR_line_MHz": 5.94}, "Pd2": {"Vzz_1e21_V_per_m2": -0.91, "asymmetry": 0.54, "isotope": "105Pd", "quadrupole_coupling_size_MHz": 14.5, "highest_NQR_line_MHz": 4.13}, "Cu": {"Vzz_1e21_V_per_m2": 0.58, "asymmetry": 0.93, "Vzz_axis": "at 40° to its shortest bond (to Pd)", "isotope": "63Cu", "quadrupole_coupling_size_MHz": 3.08, "highest_NQR_line_MHz": 1.75}}}, "structure": {"cell": {"a": 11.768, "c": 6.618}, "sites": [["Mn", "3a", 0, 0, 0], ["Pd", "18f", 0.0138, 0.1414, 0.6649], ["Pd", "18f", 0.0672, 0.5603, 0.6708], ["Cu", "18f", 0.0343, 0.2808, 0.3298]], "relaxed_in": "r²SCAN", "starting_structure": "a calculated one from the Alexandria database"}, "ground_state": {"method": "r²SCAN", "program": "our DFT code", "energy_above_hull_meV_per_atom": 27, "magnetic_order": "antiferromagnetic"}, "notes_on_the_results": {"notes": ["At Cu, a coarser mesh of k-points changes the gradient by 6%.", "By Löwdin's projections, Cu's d orbitals hold 9.78 electrons, and dxy + dx²−y² − (dxz + dyz)/2 − dz² is 0.00, with z along the axis of Vzz. These counts move charge from anions to cations, so they compare only between sites with like neighbours, and to about 0.03 electron. A positive imbalance makes Vzz more positive, but uneven p orbitals, which aren't counted, often outweigh it.", "The gradient at Pd1 and Pd2 is what is left of large parts that cancel. In our repeats of gradients over 0.3 × 10²¹ V/m² that passed our other checks, our DFT code's and VASP's sizes differed by over a quarter at 3 of 36 sites of Pd and 12 of 55 of Pt.", "At Mn, Pd1 and Pd2, a coarser mesh of k-points may change the gradient by up to a quarter, or by 0.04 × 10²¹ V/m² where it is small.", "Where the asymmetry is near 1, Vzz's sign and axis say little."]}, "run_times": {"this_property": ["Our DFT code, r²SCAN single point with electric field gradients, 2 runs (38 atoms, spin-polarised): 59 s (196 k-points) and 85 s (5×5×5 k-mesh) on 16 vCPUs.", "Our DFT code, r²SCAN single point (38 atoms, 196 k-points, spin-polarised): 4.0 min on 16 vCPUs (Intel Xeon).", "Together these used 1.7 vCPU-hours."]}}